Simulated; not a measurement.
{"formula": "CrRu3P2", "space_group": "Pmc2_1", "property": "relaxed structure and formation energy", "method": {"name": "r²SCAN", "program": "dft", "known_error": "On magnetic metals in our tests, it missed measured formation enthalpies by 0.08 eV per atom and volumes by 2% on average. Its competing phases and elements may have used one too. Put on one zero, their energies agreed within 0.13 meV per atom in nine of ten, but about one magnetic run in fifty ended in another state."}, "notes": ["A learned potential took the relaxation's first steps, and DFT finished it. No distortion of lower symmetry was looked for, except any that an order of spins or orbitals brings, so the crystal may be unstable against one.", "The hull is built from a list of measured and predicted phases of these elements, in the same method. Most of those were relaxed by a learned potential and then loosely by DFT, which in a few left the potential's cell as it was.", "In our tests the cohesive energies of 22 transition metals missed by 0.4 eV per atom on average, and a compound carries its elements' errors in proportion.", "The states at the Fermi level are averaged over about 0.1 eV.", "A label such as Ru1 counts that element's sites, in the structure's order.", "Our list of phases has no other structure of this formula, so none was compared.", "r²SCAN puts the magnetic metals Cr, Fe and Co too low in energy beside many of their compounds, so one that has been made can seem unstable, most of all where that element is among its competing phases. In our tests, the formation energies of CoSb, Co₂P, Zr₂Co, HfCo₂, FeGe, FeSi and Cr₃Si lay about 0.1 to 0.2 eV per atom above measured ones, but those of Pt's alloys with Cr or Fe (CrPt₃, FePt, FePt₃ and Fe₃Pt) lay about as far below.", "r²SCAN can give a metal moments that are too large, or that the real one lacks, and can choose the wrong order."], "values": {"formation_energy_eV_per_atom": -0.522, "energy_above_hull_meV_per_atom": 23, "cohesive_energy_eV_per_atom": 5.38, "band_gap_eV": 0.0, "states_at_fermi_level_per_eV_per_atom": 0.57, "unenhanced_sommerfeld_coefficient_mJ_per_K2_per_mol_of_atoms": 1.35, "density_g_per_cm3": 8.76, "volume_Å3_per_atom": 13.18, "magnetic_order": "antiferromagnetic", "kind_of_order_is_decided_in_this_method": true, "net_moment_μB_per_formula_unit": 0.0, "dimensions_of_bonding": 3, "is_polar": true, "nearest_neighbours_Å": {"Ru–P": 2.25, "Cr–P": 2.47}, "neighbours": {"Cr": "5 P (1 at 2.47, 2 at 2.64 and 2 at 2.71 Å) and 8 Ru at 2.81 to 2.93 Å", "Ru1": "4 P (1 at 2.25, 1 at 2.32 and 2 at 2.34 Å), 6 Ru (2 at 2.77, 2 at 2.81 and 2 at 2.88 Å) and 2 Cr at 2.82 and 2.86 Å [RuP₄ tetrahedron, angles 101 to 115°]", "Ru2": "4 P (1 at 2.29, 2 at 2.34 and 1 at 2.38 Å), 4 Ru (3 at 2.77 and 1 at 2.88 Å) and 4 Cr (2 at 2.81 and 2 at 2.86 Å) [RuP₄ tetrahedron, angles 99 to 117°]", "Ru3": "5 P (1 at 2.35, 2 at 2.65 and 2 at 2.71 Å), 6 Ru (1 at 2.77, 2 at 2.81 and 3 at 2.88 Å) and 2 Cr at 2.93 Å", "P1": "8 Ru (4 at 2.25 to 2.34 and 4 at 2.65 to 2.71 Å) and 1 Cr at 2.47 Å", "P2": "5 Ru at 2.29 to 2.38 Å and 4 Cr (2 at 2.64 and 2 at 2.71 Å)"}, "shortest_distances_of_other_pairs_Å": {"Cr–Cr": 3.26}, "lowest_mixture_of_other_formulas": [{"formula": "CrRuP", "space_group": "Pnma", "share_of_atoms": 0.5, "formation_energy_eV_per_atom": -0.626, "structure_is_by_analogy": true}, {"formula": "Ru3P2", "space_group": "P-3m1", "share_of_atoms": 0.417, "formation_energy_eV_per_atom": -0.557, "structure_is_from": "Alexandria"}, {"formula": "Ru", "share_of_atoms": 0.083}], "energy_above_that_mixture_meV_per_atom": 23}, "structure": {"cell": {"a": 3.787, "b": 6.828, "c": 6.117}, "sites": [["Cr", "2a", 0, 0.0828, 0], ["Ru", "2a", 0, 0.3178, 0.3862], ["Ru", "2b", 0.5, 0.1855, 0.6808], ["Ru", "2b", 0.5, 0.4066, 0.0608], ["P", "2a", 0, 0.373, 0.7596], ["P", "2b", 0.5, 0.1338, 0.2955]], "relaxed_in": "r²SCAN", "before_relaxation": {"source": "a calculated one from the Alexandria database", "space_group": "Pmc2_1", "cell": {"a": 3.794, "b": 6.852, "c": 6.141}, "sites": [["Cr", "2a", 0, 0.0887, 0], ["Ru", "2a", 0, 0.3186, 0.3764], ["Ru", "2b", 0.5, 0.1851, 0.6701], ["Ru", "2b", 0.5, 0.4059, 0.0525], ["P", "2a", 0, 0.3693, 0.7554], ["P", "2b", 0.5, 0.1326, 0.2853]]}}, "notes_on_the_results": {"notes": ["Through its 5 P, Cr shares edges with 4 Cr and 8 Ru, and corners with 4 Cr (Cr–P–Cr 138°) and 12 Ru. Through its 4 P, Ru1 shares edges with 2 Cr and 6 Ru, and corners with 6 Cr and 10 Ru (Ru–P–Ru 108 to 134°). Through its 4 P, Ru2 shares edges with 4 Cr and 4 Ru, and corners with 2 Cr and 14 Ru (Ru–P–Ru 108 to 141°). Through its 5 P, Ru3 shares edges with 2 Cr and 10 Ru, and corners with 4 Cr and 12 Ru (Ru–P–Ru 119 to 141°).", "The formation energy is relative to antiferromagnetic bcc Cr, hcp Ru and black P (measured enthalpies usually start from red P or else from white P, which lies higher).", "The relaxed crystal is itself among the listed phases, one from Alexandria."]}, "run_times": {"relaxation_and_ground_state": ["The learned potential PET-OMat, first guess at the structure, which DFT may not use (12 atoms): 9 s on 4 vCPUs (AMD EPYC).", "r²SCAN single point (12 atoms, 60 k-points, spin-polarised): 58 s on 4 vCPUs (AMD EPYC).", "r²SCAN single point (12 atoms, 300 k-points, spin-polarised, light settings): 30 s on 16 vCPUs (AMD EPYC).", "r²SCAN relaxation, 3 runs (spin-polarised): from 34 s (12 atoms, 240 k-points, 7 steps) to 68 s (24 atoms, 120 k-points, 6 steps) on 16 vCPUs (AMD EPYC), summing to 2.5 min.", "r²SCAN single point (12 atoms, 300 k-points, light settings): 19 s on 4 vCPUs (AMD EPYC).", "r²SCAN single point, 18 runs (spin-polarised): from 15 s (12 atoms, 320 k-points, light settings) to 50 s (24 atoms, 160 k-points, light settings) on 16 vCPUs (AMD EPYC), summing to 8.5 min.", "r²SCAN single point with band energies (12 atoms, 540 k-points, bands at 386 k-points, spin-polarised): 63 s on 16 vCPUs (AMD EPYC).", "Together these used 3.4 vCPU-hours."]}}